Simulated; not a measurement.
{"formula": "C8H10BrNO", "space_group": "P-1", "property": "band gap", "method": {"name": "HSE06, without phonons or spin–orbit coupling, but for the values that name the coupling", "program": "dft", "known_error": ""}, "notes": ["HSE06's band edges were sought on its k-mesh, at points where the ground state's bands lie at or near their edges, and where its own levels pointed to a narrower gap. So a place that symmetry doesn't fix is usually taken from those bands, and is only rough.", "Coordinates of k are in the reciprocal axes of the conventional cell."], "values": {"band_gap_eV": 3.67, "gap_type": "indirect", "valence_top_at": "near k = (−0.22, 0.14, 0.45)", "conduction_bottom_at": "zone-boundary point k = (0.5, 0, 0)", "least_direct_gap_eV": 3.71, "least_direct_gap_at": "near k = (−0.44, 0.06, 0.11)", "band_gap_with_spin_orbit_eV": 3.6}, "structure": {"cell": {"a": 5.027, "b": 9.127, "c": 9.268, "alpha": 77.19, "beta": 87, "gamma": 72.96}, "sites": [["C", "2i", 0.0803, 0.066, 0.2636], ["C", "2i", 0.0811, 0.8029, 0.3842], ["C", "2i", 0.1232, 0.1884, 0.7154], ["C", "2i", 0.1276, 0.9263, 0.8344], ["C", "2i", 0.1359, 0.6464, 0.9636], ["C", "2i", 0.1827, 0.9309, 0.3723], ["C", "2i", 0.2292, 0.0555, 0.8237], ["C", "2i", 0.2469, 0.7834, 0.9503], ["H", "2i", 0.0905, 0.3186, 0.0268], ["H", "2i", 0.0569, 0.4246, 0.7026], ["H", "2i", 0.1604, 0.1653, 0.2581], ["H", "2i", 0.1593, 0.6983, 0.47], ["H", "2i", 0.1823, 0.6023, 0.8618], ["H", "2i", 0.2333, 0.5548, 0.058], ["H", "2i", 0.3152, 0.3488, 0.5978], ["H", "2i", 0.3404, 0.9249, 0.4506], ["H", "2i", 0.3678, 0.31, 0.7845], ["H", "2i", 0.3892, 0.0507, 0.8996], ["O", "2i", 0.4346, 0.7793, 0.0324], ["N", "2i", 0.2262, 0.3248, 0.7019], ["Br", "2i", 0.3584, 0.3933, 0.3466]], "relaxed_in": "r²SCAN+rVV10", "starting_structure": "a measured one from the Crystallography Open Database"}, "ground_state": {"method": "r²SCAN+rVV10", "program": "dft", "energy_above_hull_meV_per_atom": 156, "band_gap_eV": 2.83, "magnetic_order": "none"}, "notes_on_the_results": {"notes": ["The gap with spin–orbit coupling is HSE06's, less the 0.07 eV that the coupling takes from the gap in r²SCAN on this structure.", "The remaining notes are on the crystal's structure and ground state.", "Its volume ends 6% smaller than in the measured structure from which it began. The calculation leaves out thermal and zero-point expansion."]}, "run_times": {"this_property": ["HSE06 single point with band energies (42 atoms, 30 k-points, bands at 9 k-points): 18 s on 32 vCPUs (AMD EPYC).", "r²SCAN single point, 2 runs (42 atoms): 9 s (30 k-points) and 16 s (108 k-points) on 16 vCPUs.", "r²SCAN single point with band energies, 2 runs (42 atoms, 30 k-points): 9 s (bands at 37 k-points) and 16 s (bands at 70 k-points) on 16 vCPUs.", "r²SCAN+SOC single point with band energies (42 atoms, 30 k-points, with a search for the band edges over many further k-points): 25 s on 16 vCPUs (AMD EPYC).", "Together these used 30 vCPU-minutes.", "Of these, the runs added for a study of the band edges with spin–orbit coupling (methods run: r²SCAN, r²SCAN+SOC) used 20 vCPU-minutes.", "A calculation may also rest on runs that weren't added for it."]}}